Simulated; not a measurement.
{"formula": "RbLiMoO4", "space_group": "Cc", "property": "lattice thermal conductivity", "of": {"temperature_K": 600}, "method": {"name": "the phonons' Boltzmann equation with three-phonon, four-phonon and isotope scattering, and wave-like tunnelling between branches, on forces from r²SCAN", "program": "The DFT code, phono3py 4.13 and FourPhonon 1.3, with our own scripts for the force constants", "known_error": "In our tests near 300 K, some in PBEsol, crystals that were too anharmonic for this method or had imaginary modes came out at 0.3 to 4 times the measured value."}, "notes": ["The crystal is taken as perfectly ordered, and any mixing of its elements on one kind of site, as in a solid solution, would usually lower the conductivity, and greatly if their masses differ widely.", "An element's sites are numbered in the order in which the structure lists them.", "Wavevectors q are in the reciprocal axes of the conventional cell.", "The remaining notes are on the crystal's structure and ground state.", "In a wide-gap oxide of Ti, V, Nb, Ta, Mo or W, the gap in r²SCAN is typically 0 to 15% below the measured edge of absorption, by our tests."], "caution": "Some of these results are doubtful; see the notes after them.", "structure": {"cell": {"a": 9.717, "b": 5.668, "c": 10.034, "beta": 111.07}, "sites": [["Rb", "4a", 0, 0.2187, 0], ["Li", "4a", 0.1194, 0.2407, 0.3708], ["Mo", "4a", 0.2444, 0.2499, 0.7468], ["O", "4a", 0.1152, 0.0594, 0.7783], ["O", "4a", 0.2022, 0.4546, 0.2739], ["O", "4a", 0.236, 0.2118, 0.5693], ["O", "4a", 0.4243, 0.1851, 0.8661]], "relaxed_in": "r²SCAN", "starting_structure": "a calculated one from the Materials Project"}, "values": {"conductivity_W_per_m_K": null}, "ground_state": {"method": "r²SCAN", "program": "dft", "energy_above_hull_meV_per_atom": 0, "magnetic_order": "none"}, "notes_on_the_results": {"notes": ["The conductivity isn't settled, since at 600 K the calculated widths of its phonons are on average 35.3% of their frequencies, counting none as over 100%, and we trust this perturbation theory only up to 8%. Without four-phonon scattering, whose calculated rates are unsure once they are so high, the mean width would be 8.3%. The fitted force constants give no imaginary phonon.", "The solution itself came to 0.63 W/(m K), as a mean over directions. That and the figures below may be far off, and count as no values. In our tests, crystals that were too anharmonic mostly came out at 0.4 to 0.9 times their measured conductivities, but CuI at 4 times. The force constants were fitted to the forces in 142 randomly displaced supercells, with Born charges found by perturbation theory with r²SCAN.", "By direction, the solution came to 0.64 W/(m K) along a, 0.61 along b and 0.67 along c, and its principal values are 0.61, 0.62 and 0.67. The lowest lies along b.", "The heat capacity is 2.06 MJ/(m³ K). In displacements as large as classical thermal motion's, the cubic forces are 22% of the harmonic ones. The strongest bonds set that figure, which says little of a loosely held atom. Over all the modes, most of which carry little heat, the phonons' widths are on average 35.3% of their frequencies, and would be 8.3% without four-phonon scattering. Four-phonon collisions make 70% of the scattering of those that carry the heat.", "Half of the heat is carried by phonons below 51 cm⁻¹, and nine tenths below 328, in a spectrum that reaches 934 and whose widest gap runs from 507 to 834. Half is carried by free paths of over 0.32 nm, in modes that hold 2.4% of the heat capacity. Half is carried by phonons that are faster than 1.6 km/s, and half by those that live longer than 0.29 ps. These medians follow whichever modes still carry the heat, so more scattering can raise them.", "By frequency, in steps of 50 cm⁻¹ from zero, the shares of the heat are 49, 21, 6, 4, 0, 2, 12 and 2%, with 4% above 400. By branch, counted from the lowest at each wavevector, the first 6 carry 16, 19, 15, 4, 5 and 2%, and the other 36 together 40%.", "These are the 8 modes with the largest shares of the heat on this mesh of 550 wavevectors, each with its number of equivalent wavevectors, its frequency, speed and lifetime, and their joint share: branch 3 at q = (1/5, 0, 0), ×2, 25 cm⁻¹, 3.6 km/s, 1.1 ps, 2.4%; branch 3 at q = (0, 1/11, 0), ×2, 19 cm⁻¹, 3.5 km/s, 1.6 ps, 2.2%; branch 2 at q = (0, 1/11, 1/5), ×4, 18 cm⁻¹, 1.9 km/s, 2.2 ps, 2.0%; branch 2 at q = (1/5, 0, 0), ×2, 15 cm⁻¹, 2.1 km/s, 2.7 ps, 1.9%; branch 2 at q = (1/5, 0, −1/5), ×2, 20 cm⁻¹, 2.3 km/s, 1.9 ps, 1.7%; branch 3 at q = (1/5, 1/11, −1/5), ×4, 36 cm⁻¹, 3.5 km/s, 0.50 ps, 1.6%; branch 3 at q = (1/5, 0, −1/5), ×2, 32 cm⁻¹, 3.8 km/s, 0.62 ps, 1.4%; branch 2 at q = (0, 0, 1/5), ×2, 16 cm⁻¹, 2.1 km/s, 2.0 ps, 1.4%. The modes nearest Γ also stand for the longer waves that the mesh misses, so their shares, and those of the lowest frequencies, depend on the mesh. The four-phonon rates are sampled at random, so the lifetime and share of a mode that is scattered mostly that way can be far off.", "It would be 35% higher without four-phonon scattering, the same with one isotope of each element, and the same by relaxation times. Tunnelling between modes gives 89% of it, or 0.56 W/(m K), which is left out of the shares of the heat above. In grains of 100 nm, whose walls scatter every phonon, it is 0.63 W/(m K), or 100% as much. That includes 0.56 W/(m K) of tunnelling, which was calculated again with the walls' scattering added to the modes' widths. Of the heat in those grains, tunnelling aside, half is carried below 52 cm⁻¹ and nine tenths below 330, and the lowest three branches carry 49%. With tunnelling, the conductivity within such a grain is 0.64 W/(m K) along a, 0.61 along b and 0.67 along c. Tunnelling isn't calculated again for the mean values without four-phonon scattering and with one isotope of each element, but is held at 0.56 W/(m K).", "By the fitted force constants, the lowest optical mode at Γ is 48 cm⁻¹, with 46% of its kinetic energy on O (22% on O4 and 14% on O2), 33% on Mo and 18% on Rb; and the lowest mode of the waves that double the cell, at q = (1/2, 1/2, 1/2), is 30 cm⁻¹, with 43% of its kinetic energy on Rb, 34% on O (12% on O2) and 22% on Mo. Under 40 cm⁻¹ the fit can be off by tens of cm⁻¹, and can hide a weak instability. A mode can be low because its atoms are heavy, so these shares needn't show which atom is held most loosely.", "At 600 K its phonons are strongly damped. Heat then also shifts their frequencies, which is left out, and can change the value by a third or more. The widths and the four-phonon share may be too high, and the conductivity too low, since the crystal has stiff bonds, with phonons up to 934 cm⁻¹, and where such bonds swing, as in a molecular ion, this method can overstate four-phonon scattering.", "A separate calculation of its harmonic spectrum, by frozen waves, found no imaginary mode at its own wavevectors."]}, "run_times": {"this_property": ["Drawing of randomly displaced supercells: 2 s on 4 vCPUs (AMD EPYC).", "r²SCAN single point, 112 runs: from 7 s (70 atoms, 3 k-points) to 14 s (70 atoms, 6 k-points) on 16 vCPUs (AMD EPYC), summing to 19 min.", "r²SCAN single point, 34 runs (42 atoms): from 14 s (6 k-points) to 25 s (2×2×2 k-mesh) on 4 vCPUs (AMD EPYC), summing to 11 min.", "r²SCAN DFPT permittivity and Born charges with their ground state (14 atoms, 32 k-points, further k-points of its own for the field's response): 12 s on 16 vCPUs (AMD EPYC).", "phono3py and FourPhonon, phonon Boltzmann transport with three-phonon scattering and randomly sampled four-phonon processes, after a fit of force constants to given forces (14 atoms, 550 three-phonon q-points): 7.8 min on 16 vCPUs (AMD EPYC).", "Together these used 8.0 vCPU-hours."]}}